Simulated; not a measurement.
{"material": "Nb₃Ir on AlSb(001)", "family": "metallic compounds on III–V and II–VI semiconductors", "design": {"semiconductor": "AlSb", "face": "(001)", "contact": "Nb3Ir"}, "name": "Nb₃Ir on AlSb(001)", "semiconductor": "AlSb", "semiconductor_face": "(001)", "contact": "Nb3Ir", "contact_structure": "relaxed from COD 4124664", "contact_space_group": "Pm-3n", "spin": "none, so any magnetic order is left out", "terminating_element": null, "segregated_element": null, "method": "Periodic cells of alternating semiconductor and contact, each with two interfaces and its own orientation of the contact, which takes the strain. The learned potential PET-MAD chose each cell's endings and arrangement. Our DFT code then relaxed all but the semiconductor's middle in r²SCAN (PAW, 480 eV). A barrier joins r²SCAN's Fermi level to the bulk's HSE06 band edges through the electrostatic potential in that middle, with spin–orbit coupling in the valence edge. It and the interface energy are means of the cell's two interfaces. The interface energy is against the bulk semiconductor and the strained contact, whose strain energy is the learned potential's, at the chemical potentials given, which are in the middle of any range that is left free, and against the pure element for any added atoms. That with no reservoir has each cell at the potentials that favour it least, of those that the two crystals allow. A relaxation has settled once its forces are under 0.12 eV/Å and the next step promises under 0.03 eV, or once they are under 0.35 eV/Å and two steps have gained under 0.03 eV.", "check_against_measurements": {"summary": "This method failed its comparison with measurements on such contacts. Against 47 published barriers of cleanly laid contacts on III–V crystals, nearly all pure metals and two on an antimony-covered face, it was 0.30 eV off (root mean square), and 0.19 eV too low on average. The difference between two contacts on one crystal was 0.22 eV off, which is worse than the 0.17 eV of predicting none, though the difference between two semiconductors under one metal did beat that. These compounds, the ordered alloys and interface energies are unchecked. So these values are this method's, and aren't known to be a real contact's.", "properties": {}}, "notes": ["with one cell, the barrier is that of the arrangement found, and another search could give a different one", "every interface is clean and at 0 K; the search lets the outer 3 to 4 Å of each crystal mix, which for a reactive metal can take up most or all of the contact, as that may be only 11 Å thick", "the search is short and can miss the lowest arrangement, and the barriers have no image lowering or band bending", "the k-mesh is shifted to leave out the zone's centre, so states at a band's very edge aren't sampled; a negative barrier means that the Fermi level lies in the band, and its size is rough", "VASP supplied the band edges' small steps from the k-mesh to the true extrema, and the spin–orbit shift"], "electron_barrier_eV": 1.03, "hole_barrier_eV": 0.55, "hse06_band_gap_eV": 1.57, "interface_energy_J_per_m2": 1.06, "interface_energy_with_no_reservoir_J_per_m2": 1.22, "values_are": "means over the cells", "cells_without_a_result": 0, "barrier_standard_error_eV": 0.14, "barrier_standard_error_is": "from the 0.14 eV by which such a contact's cells usually scatter", "chemical_potentials_against_the_elements_eV": {"Al": -0.27, "Sb": -0.27, "Nb": -0.33, "Ir": -0.98}, "cells": [{"contact_face": "(110)", "contact_strains_percent": [4.0, -2.0], "area_angstrom2": 114.6, "formula": "Al49Ir24Nb66Sb48", "electron_barrier_eV": 1.03, "hole_barrier_eV": 0.55, "interface_energy_J_per_m2": 1.06, "k_mesh": [4, 2, 1], "largest_force_eV_per_angstrom": 0.027, "relaxation_settled": true, "thickest_mixed_layer_angstrom": 0.0, "contact_atoms": 90, "contact_atoms_over_3.6_angstrom_from_the_semiconductors": 54, "structure_from_the_learned_potential": {"lattice_angstrom": [[8.74, 0.0, 0.0], [0.0, 13.11, 0.0], [0.28, -2.754, 37.045]], "species": ["Nb", "Nb", "Nb", "Nb", "Nb", "Nb", "Nb", "Nb", "Nb", "Nb", "Nb", "Nb", "Nb", "Nb", "Nb", "Nb", "Nb", "Nb", "Ir", "Ir", "Ir", "Ir", "Ir", "Ir", "Al", "Al", "Al", "Al", "Al", "Sb", "Al", "Al", "Sb", "Sb", "Sb", "Sb", "Sb", "Al", "Al", "Al", "Al", "Al", "Al", "Sb", "Sb", "Sb", "Sb", "Sb", "Sb", "Al", "Al", "Al", "Al", "Al", "Al", "Sb", "Sb", "Sb", "Sb", "Sb", "Sb", "Al", "Al", "Al", "Al", "Al", "Al", "Sb", "Sb", "Sb", "Sb", "Sb", "Sb", "Al", "Al", "Al", "Al", "Al", "Al", "Sb", "Sb", "Sb", "Sb", "Sb", "Sb", "Al", "Al", "Al", "Al", "Al", "Al", "Sb", "Sb", "Sb", "Sb", "Sb", "Sb", "Al", "Al", "Al", "Al", "Al", "Al", "Sb", "Sb", "Sb", "Sb", "Sb", "Sb", "Al", "Al", "Al", "Al", "Al", "Al", "Sb", "Sb", "Sb", "Sb", "Sb", "Sb", "Nb", "Nb", "Nb", "Nb", "Nb", "Nb", "Nb", "Nb", "Nb", "Nb", "Nb", "Nb", "Ir", "Ir", "Ir", "Ir", "Ir", "Ir", "Nb", "Nb", "Nb", "Nb", "Nb", "Nb", "Nb", "Nb", "Nb", "Nb", "Nb", "Nb", "Nb", "Nb", "Nb", "Nb", "Nb", "Nb", "Ir", "Ir", "Ir", "Ir", "Ir", "Ir", "Nb", "Nb", "Nb", "Nb", "Nb", "Nb", "Nb", "Nb", "Nb", "Nb", "Nb", "Nb", "Nb", "Nb", "Nb", "Nb", "Nb", "Nb", "Ir", "Ir", "Ir", "Ir", "Ir", "Ir"], "cartesian_positions_angstrom": [[2.624, 6.614, -14.773], [5.554, 12.018, -14.741], [2.627, 3.309, -14.743], [8.471, 7.707, -14.715], [5.542, 2.196, -14.712], [8.439, 10.912, -14.683], [4.059, 9.314, -13.9], [5.552, 7.11, -13.818], [1.147, 0.583, -13.808], [6.998, 4.911, -13.783], [8.411, 2.721, -13.765], [2.655, 11.562, -13.749], [1.16, 5.464, -13.022], [4.176, 4.368, -12.987], [4.014, 1.082, -12.982], [6.96, 13.117, -12.912], [1.275, 8.919, -12.875], [6.969, 9.699, -12.814], [0.372, 11.686, -12.177], [7.888, 6.947, -12.159], [3.442, 6.799, -12.142], [4.889, 11.408, -12.141], [1.87, 2.769, -12.1], [6.321, 2.622, -11.922], [8.37, 4.166, -11.291], [5.713, 5.948, -11.241], [4.646, 8.838, -11.292], [8.59, 1.33, -11.174], [2.219, 0.259, -11.071], [2.523, 10.575, -10.806], [3.972, 2.768, -10.702], [2.339, 4.789, -10.512], [1.386, 7.418, -10.468], [5.304, 0.418, -10.393], [7.188, 11.216, -10.331], [6.982, 8.293, -10.002], [6.349, 4.067, -9.467], [4.338, 8.768, -8.655], [0.729, 0.178, -8.686], [0.367, 4.352, -8.552], [0.249, 8.659, -8.246], [3.802, 4.331, -8.316], [3.494, 0.018, -8.357], [4.298, 2.138, -6.887], [4.327, 6.613, -7.001], [4.367, 10.927, -7.018], [0.054, 2.172, -6.991], [0.005, 6.435, -6.872], [0.089, 11.054, -7.051], [6.555, 10.925, -5.408], [6.555, 2.185, -5.408], [6.555, 6.555, -5.408], [2.185, 10.925, -5.408], [2.185, 2.185, -5.408], [2.185, 6.555, -5.408], [6.555, 0.0, -3.863], [6.555, 4.37, -3.863], [6.555, 8.74, -3.863], [2.185, 0.0, -3.863], [2.185, 4.37, -3.863], [2.185, 8.74, -3.863], [0.0, 8.74, -2.318], [0.0, 13.11, -2.318], [0.0, 4.37, -2.318], [4.37, 8.74, -2.318], [4.37, 13.11, -2.318], [4.37, 4.37, -2.318], [0.0, 10.925, -0.772], [0.0, 2.185, -0.772], [0.0, 6.555, -0.772], [4.37, 10.925, -0.772], [4.37, 2.185, -0.772], [4.37, 6.555, -0.772], [2.185, 6.555, 0.772], [2.185, 10.925, 0.772], [2.185, 2.185, 0.772], [6.555, 6.555, 0.772], [6.555, 10.925, 0.772], [6.555, 2.185, 0.772], [2.185, 8.74, 2.318], [2.185, 0.0, 2.318], [2.185, 4.37, 2.318], [6.555, 8.74, 2.318], [6.555, 0.0, 2.318], [6.555, 4.37, 2.318], [4.37, 4.37, 3.863], [4.37, 8.74, 3.863], [4.37, 13.11, 3.863], [0.0, 4.37, 3.863], [0.0, 8.74, 3.863], [0.0, 13.11, 3.863], [4.37, 6.555, 5.408], [4.37, 10.925, 5.408], [4.37, 2.185, 5.408], [0.0, 6.555, 5.408], [0.0, 10.925, 5.408], [0.0, 2.185, 5.408], [6.544, 2.284, 6.936], [6.534, 6.567, 6.973], [6.561, 10.883, 6.946], [2.177, 2.225, 6.944], [2.204, 6.538, 6.971], [2.194, 10.823, 6.933], [6.445, 0.032, 8.349], [2.289, 13.074, 8.346], [6.382, 4.417, 8.56], [2.362, 8.69, 8.556], [6.73, 8.744, 8.573], [2.017, 4.361, 8.572], [-0.004, 13.112, 9.639], [8.536, 5.028, 10.118], [4.363, 13.106, 10.071], [0.212, 8.092, 10.127], [4.069, 4.362, 10.312], [4.672, 8.745, 10.309], [0.36, 1.912, 11.453], [8.377, 11.196, 11.454], [5.601, 2.318, 11.527], [3.139, 10.78, 11.526], [6.083, 6.26, 11.548], [2.658, 6.841, 11.548], [8.739, 6.554, 12.39], [7.21, 8.78, 12.43], [1.526, 4.322, 12.433], [5.801, 10.956, 12.571], [2.936, 2.151, 12.566], [4.366, -0.005, 12.723], [7.373, 3.847, 13.098], [1.361, 9.263, 13.099], [4.362, 8.294, 13.141], [4.375, 4.817, 13.142], [7.302, 0.514, 13.231], [1.436, 12.594, 13.227], [6.551, 6.567, 14.279], [0.742, 2.207, 14.296], [2.18, 6.542, 14.283], [7.985, 10.896, 14.302], [5.132, 2.23, 14.341], [3.598, 10.877, 14.34], [8.74, 8.185, 15.054], [8.731, 4.922, 15.053], [5.802, 9.275, 15.112], [2.929, 3.831, 15.109], [5.864, 12.576, 15.183], [2.863, 0.53, 15.183], [4.365, 6.554, 15.896], [7.298, 2.2, 15.916], [1.428, 10.905, 15.917], [2.884, 8.716, 15.945], [5.844, 4.392, 15.947], [8.734, -0.004, 15.977], [4.343, 11.457, 16.902], [7.28, 7.114, 16.887], [1.439, 2.749, 16.889], [7.29, 10.355, 16.895], [1.451, 5.994, 16.887], [4.384, 1.648, 16.9], [0.725, 8.726, 17.804], [3.652, 4.384, 17.796], [6.555, 0.003, 17.832], [5.076, 8.724, 17.801], [8.004, 4.375, 17.797], [2.167, -0.016, 17.832], [2.886, 10.36, 18.686], [5.827, 6.008, 18.686], [8.733, 1.627, 18.683], [2.907, 7.104, 18.681], [5.837, 2.744, 18.689], [8.727, 11.47, 18.697], [1.449, 4.371, 19.601], [4.36, -0.001, 19.602], [7.274, 8.736, 19.605], [8.725, 6.554, 19.623], [2.905, 2.186, 19.608], [5.815, 10.92, 19.618], [1.442, 9.285, 20.543], [4.373, 4.911, 20.506], [7.273, 0.547, 20.538], [4.362, 8.2, 20.52], [7.294, 3.814, 20.53], [1.444, 12.559, 20.538], [6.561, 6.55, 21.434], [0.704, 2.167, 21.399], [3.632, 10.927, 21.386], [2.15, 6.585, 21.392], [5.095, 2.185, 21.403], [7.995, 10.912, 21.426]]}, "structure_relaxed_in_r2scan": {"lattice_angstrom": [[8.74, 0.0, 0.0], [0.0, 13.11, 0.0], [0.31, -2.737, 37.088]], "species": ["Nb", "Nb", "Nb", "Nb", "Nb", "Nb", "Nb", "Nb", "Nb", "Nb", "Nb", "Nb", "Nb", "Nb", "Nb", "Nb", "Nb", "Nb", "Ir", "Ir", "Ir", "Ir", "Ir", "Ir", "Al", "Al", "Al", "Al", "Al", "Sb", "Al", "Al", "Sb", "Sb", "Sb", "Sb", "Sb", "Al", "Al", "Al", "Al", "Al", "Al", "Sb", "Sb", "Sb", "Sb", "Sb", "Sb", "Al", "Al", "Al", "Al", "Al", "Al", "Sb", "Sb", "Sb", "Sb", "Sb", "Sb", "Al", "Al", "Al", "Al", "Al", "Al", "Sb", "Sb", "Sb", "Sb", "Sb", "Sb", "Al", "Al", "Al", "Al", "Al", "Al", "Sb", "Sb", "Sb", "Sb", "Sb", "Sb", "Al", "Al", "Al", "Al", "Al", "Al", "Sb", "Sb", "Sb", "Sb", "Sb", "Sb", "Al", "Al", "Al", "Al", "Al", "Al", "Sb", "Sb", "Sb", "Sb", "Sb", "Sb", "Al", "Al", "Al", "Al", "Al", "Al", "Sb", "Sb", "Sb", "Sb", "Sb", "Sb", "Nb", "Nb", "Nb", "Nb", "Nb", "Nb", "Nb", "Nb", "Nb", "Nb", "Nb", "Nb", "Ir", "Ir", "Ir", "Ir", "Ir", "Ir", "Nb", "Nb", "Nb", "Nb", "Nb", "Nb", "Nb", "Nb", "Nb", "Nb", "Nb", "Nb", "Nb", "Nb", "Nb", "Nb", "Nb", "Nb", "Ir", "Ir", "Ir", "Ir", "Ir", "Ir", "Nb", "Nb", "Nb", "Nb", "Nb", "Nb", "Nb", "Nb", "Nb", "Nb", "Nb", "Nb", "Nb", "Nb", "Nb", "Nb", "Nb", "Nb", "Ir", "Ir", "Ir", "Ir", "Ir", "Ir"], "cartesian_positions_angstrom": [[2.595, 6.587, -14.764], [5.528, 11.98, -14.749], [2.597, 3.294, -14.752], [8.468, 7.707, -14.703], [5.5, 2.174, -14.715], [8.398, 10.874, -14.685], [4.037, 9.297, -13.911], [5.525, 7.097, -13.832], [1.114, 0.581, -13.836], [6.979, 4.893, -13.78], [8.386, 2.707, -13.803], [2.604, 11.54, -13.79], [1.098, 5.434, -13.038], [4.172, 4.375, -12.997], [3.97, 1.046, -12.982], [6.931, 13.123, -12.929], [1.302, 8.921, -12.864], [6.932, 9.651, -12.804], [0.296, 11.637, -12.205], [7.887, 7.015, -12.174], [3.41, 6.798, -12.144], [4.865, 11.405, -12.179], [1.854, 2.81, -12.1], [6.279, 2.608, -11.898], [8.355, 4.114, -11.302], [5.709, 5.968, -11.245], [4.564, 8.867, -11.275], [8.547, 1.342, -11.188], [2.15, 0.319, -11.109], [2.456, 10.648, -10.802], [3.959, 2.768, -10.713], [2.372, 4.825, -10.526], [1.338, 7.416, -10.505], [5.28, 0.383, -10.413], [7.117, 11.207, -10.361], [6.887, 8.248, -9.95], [6.373, 4.09, -9.462], [4.252, 8.751, -8.638], [0.766, 0.222, -8.715], [0.445, 4.386, -8.57], [0.203, 8.665, -8.277], [3.805, 4.311, -8.349], [3.5, 0.012, -8.345], [4.306, 2.136, -6.886], [4.327, 6.584, -7.003], [4.368, 10.919, -7.008], [0.06, 2.208, -7.002], [0.002, 6.452, -6.879], [0.101, 11.073, -7.084], [6.555, 10.925, -5.408], [6.555, 2.185, -5.408], [6.555, 6.555, -5.408], [2.185, 10.925, -5.408], [2.185, 2.185, -5.408], [2.185, 6.555, -5.408], [6.555, 0.0, -3.863], [6.555, 4.37, -3.863], [6.555, 8.74, -3.863], [2.185, 0.0, -3.863], [2.185, 4.37, -3.863], [2.185, 8.74, -3.863], [0.0, 8.74, -2.318], [0.0, 13.11, -2.318], [0.0, 4.37, -2.318], [4.37, 8.74, -2.318], [4.37, 13.11, -2.318], [4.37, 4.37, -2.318], [0.0, 10.925, -0.772], [0.0, 2.185, -0.772], [0.0, 6.555, -0.772], [4.37, 10.925, -0.772], [4.37, 2.185, -0.772], [4.37, 6.555, -0.772], [2.185, 6.555, 0.772], [2.185, 10.925, 0.772], [2.185, 2.185, 0.772], [6.555, 6.555, 0.772], [6.555, 10.925, 0.772], [6.555, 2.185, 0.772], [2.185, 8.74, 2.318], [2.185, 0.0, 2.318], [2.185, 4.37, 2.318], [6.555, 8.74, 2.318], [6.555, 0.0, 2.318], [6.555, 4.37, 2.318], [4.37, 4.37, 3.863], [4.37, 8.74, 3.863], [4.37, 13.11, 3.863], [0.0, 4.37, 3.863], [0.0, 8.74, 3.863], [0.0, 13.11, 3.863], [4.37, 6.555, 5.408], [4.37, 10.925, 5.408], [4.37, 2.185, 5.408], [0.0, 6.555, 5.408], [0.0, 10.925, 5.408], [0.0, 2.185, 5.408], [6.544, 2.292, 6.948], [6.534, 6.537, 6.979], [6.557, 10.884, 6.938], [2.184, 2.226, 6.94], [2.206, 6.574, 6.98], [2.196, 10.821, 6.95], [6.449, 0.031, 8.366], [2.302, 13.08, 8.372], [6.376, 4.397, 8.618], [2.361, 8.714, 8.62], [6.721, 8.74, 8.541], [2.014, 4.372, 8.542], [0.003, 13.11, 9.652], [8.581, 4.964, 10.165], [4.38, 13.102, 10.1], [0.152, 8.147, 10.164], [3.994, 4.337, 10.373], [4.744, 8.778, 10.376], [0.355, 1.899, 11.5], [8.374, 11.218, 11.503], [5.628, 2.348, 11.563], [3.097, 10.76, 11.567], [6.096, 6.288, 11.578], [2.632, 6.825, 11.582], [8.734, 6.557, 12.405], [7.248, 8.793, 12.566], [1.481, 4.318, 12.569], [5.78, 10.985, 12.551], [2.948, 2.128, 12.551], [4.364, -0.002, 12.746], [7.339, 3.834, 13.19], [1.386, 9.279, 13.195], [4.351, 8.227, 13.219], [4.375, 4.887, 13.216], [7.308, 0.52, 13.324], [1.419, 12.591, 13.329], [6.562, 6.551, 14.304], [0.762, 2.189, 14.325], [2.167, 6.558, 14.31], [7.966, 10.916, 14.329], [5.13, 2.218, 14.342], [3.599, 10.892, 14.346], [8.761, 8.183, 15.098], [8.705, 4.925, 15.094], [5.778, 9.27, 15.123], [2.949, 3.842, 15.123], [5.859, 12.572, 15.176], [2.868, 0.541, 15.178], [4.363, 6.556, 16.0], [7.297, 2.213, 16.006], [1.431, 10.897, 16.008], [2.889, 8.721, 16.004], [5.839, 4.389, 16.002], [8.731, -0.004, 16.051], [4.353, 11.472, 16.95], [7.288, 7.115, 16.932], [1.461, 2.751, 16.929], [7.262, 10.36, 16.93], [1.44, 5.992, 16.934], [4.374, 1.639, 16.946], [0.714, 8.737, 17.84], [3.648, 4.375, 17.836], [6.55, 0.0, 17.853], [5.08, 8.737, 17.833], [8.013, 4.375, 17.846], [2.179, -0.004, 17.849], [2.89, 10.36, 18.752], [5.831, 6.015, 18.736], [8.735, 1.638, 18.736], [2.9, 7.101, 18.737], [5.842, 2.746, 18.747], [8.725, 11.462, 18.746], [1.453, 4.371, 19.642], [4.368, -0.003, 19.64], [7.277, 8.736, 19.648], [8.738, 6.558, 19.663], [2.916, 2.18, 19.65], [5.814, 10.93, 19.655], [1.444, 9.281, 20.591], [4.378, 4.927, 20.548], [7.278, 0.556, 20.575], [4.354, 8.192, 20.561], [7.298, 3.805, 20.585], [1.442, 12.552, 20.565], [6.565, 6.536, 21.47], [0.724, 2.166, 21.451], [3.643, 10.931, 21.453], [2.166, 6.566, 21.449], [5.101, 2.19, 21.461], [7.989, 10.923, 21.468]]}}], "notes_on_the_results": {"notes": ["the search could add or remove atoms at the chemical potentials given, as if from a reservoir, and the interface energy includes what that gained; had the two crystals been their only source, with pure elements left over, the same cells would give 1.22 J/m², or less if those elements reacted in turn"]}, "run_times": ["structure search with the learned potential PET-MAD, 2 runs (187 to 196 atoms): 1,362 to 1,522 s each on 16 vCPUs (AMD EPYC).", "r²SCAN relaxation in our DFT code (187 atoms): 550 s on 60 vCPUs (AMD EPYC).", "r²SCAN single point in our DFT code (187 atoms): 838 s on 60 vCPUs (Intel Xeon)."]}